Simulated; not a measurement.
{"formula": "Mg2Co2Si", "space_group": "P4/mbm", "property": "altermagnetism and spin splitting", "method": {"name": "r²SCAN", "program": "dft", "known_error": "Its classing of a given order agreed with a second analysis for all 137 antiferromagnets in our tests, so it is as sure as the calculated order and structure."}, "notes": ["The remaining notes are on the crystal's structure and ground state.", "r²SCAN puts the magnetic metals Cr, Fe and Co too low in energy beside many of their compounds, so one that has been made can seem unstable, most of all where that element is among its competing phases.", "r²SCAN can give a metal moments that are too large, or that the real one lacks, and can choose the wrong order."], "structure": {"cell": {"a": 5.79, "c": 4.258}, "sites": [["Mg", "4g", 0.1708, 0.6708, 0], ["Co", "4h", 0.3624, 0.8624, 0.5], ["Si", "2b", 0, 0, 0.5]], "relaxed_in": "r²SCAN", "starting_structure": "a calculated one from the Alexandria database"}, "values": {"is_altermagnet": false, "largest_spin_moment_within_a_sphere_μB": 1.03, "best_other_order_less_best_altermagnet_meV_per_magnetic_atom": -14}, "ground_state": {"method": "r²SCAN", "program": "dft", "energy_above_hull_meV_per_atom": 101, "magnetic_order": "antiferromagnetic"}, "notes_on_the_results": {"notes": ["In the calculated order, spins are parallel out to 2.25 Å, and opposed in all of the Co–Co pairs at 3.17 Å and in all at 4.26 Å. The real crystal's pattern can be another.", "It isn't an altermagnet, since a translation takes one spin's atoms to the other's, which makes the two spins' bands the same at every k-point. Of the orders that were searched, the best altermagnet lies 14 meV per Co higher. That compares the best order of each sort on the structure and k-points of the search's rougher runs, and so leaves out what each gains by relaxing."]}}